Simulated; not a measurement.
{"formula": "ScZn2In", "space_group": "Ama2", "property": "orbital make-up of the electronic states", "method": {"name": "r²SCAN, with Löwdin's projections of the states", "program": "our DFT code", "known_error": "In our tests on 61 crystals, our DFT code and VASP agreed within 0.05 eV on a centre and 1 point on a share nine times in ten, but another choice of orbitals often changes a share by 10 to 60% of itself, and typically moves a centre by 0.1 eV, or by 0.3 for an early metal's d and 0.7 for a metal's p."}, "notes": ["Our DFT code projects the states on free atoms' orbitals, made orthogonal by Löwdin's method, and our own script averages over energy, so counts and shares are approximate.", "A shell's centre is the mean energy of the middle 80% of its filled states, over all its element's atoms, and its marks are the means around their 10% and 90% points. Its count includes its share of the bonds, so a formally empty shell has one too.", "In our tests against measurement (in arXiv:1505.05245 and arXiv:2007.11150), r²SCAN put the d states of Zn and Cd 1.6 to 3.2 eV too high.", "Energies are from the Fermi level, and states are counted down to −17 eV. A shell may have gaps between its marks, so its centre is a mean and needn't be a level. Weight in a distant band can pull a mark far out, and the centre too.", "Densities of states are of both spins, and are converged to about 5%, except beside narrow peaks and in dips. Those at the Fermi level are averaged over about 0.1 eV, so beside a steep edge they take in its tail.", "The rest of the states lies in shells that aren't named, such as most elements' outer s, or in no orbital, as between the atoms. Most metals' empty p shells aren't projected on, so their neighbours' counts and shares take in part of that weight.", "The d shell of Sc is wide enough to take in part of the neighbours' states, so its weight in the filled states and at the Fermi level can be too high.", "These states are calculated without spin–orbit coupling, which would split In 5p."], "structure": {"cell": {"a": 4.439, "b": 10.085, "c": 6.587}, "sites": [["Sc", "4b", 0.25, 0.138, 0], ["Zn", "4b", 0.25, 0.1759, 0.4636], ["Zn", "4b", 0.25, 0.4114, 0.771], ["In", "4b", 0.25, 0.3992, 0.2028]], "relaxed_in": "r²SCAN", "starting_structure": "a calculated one from the Open Quantum Materials Database"}, "values": {"filled_shells": {"Sc 3d": {"electrons_per_atom": 2.2, "centre_eV": -1.75, "lower_mark_eV": -5.3, "upper_mark_eV": -0.3}, "Zn 3d": {"electrons_per_atom": 10.0, "centre_eV": -7.62, "lower_mark_eV": -8.0, "upper_mark_eV": -7.2}, "In 5s": {"electrons_per_atom": 1.3, "centre_eV": -6.32, "lower_mark_eV": -9.2, "upper_mark_eV": -2.6}, "In 5p": {"electrons_per_atom": 2.9, "centre_eV": -3.36, "lower_mark_eV": -7.4, "upper_mark_eV": -0.9}}, "states_at_the_fermi_level_per_eV_per_atom": 0.36, "mean_states_per_eV_per_atom_in_ranges_from_the_fermi_level": {"−1.5 to 0 eV": 0.42, "−0.3 to 0 eV": 0.38, "0 to 0.3 eV": 0.41, "0 to 1.5 eV": 0.48}, "shares_at_the_fermi_level_percent": {"Sc 3d": 56, "In 5p": 16, "In 5s": 2, "Zn 3d": 1, "the rest": 25}, "states_at_the_fermi_level_per_eV_per_atom_of_its_element": {"Sc 3d": 0.81, "Zn 3d": 0.008, "In 5s": 0.023, "In 5p": 0.22}}, "ground_state": {"method": "r²SCAN", "program": "our DFT code", "energy_above_hull_meV_per_atom": 83, "magnetic_order": "none"}, "notes_on_the_results": {"notes": ["Within 1.5 eV of the Fermi level the density of states, per eV and atom and averaged over about 0.1 eV, is highest (0.69) at the upper end of that range. Within 1.5 eV of the Fermi level it is lowest (0.33) at +1.05 eV."]}, "run_times": {"this_property": ["Our DFT code, r²SCAN single point with density of states (8 atoms, 392 k-points, 2,160-point k-mesh for the density of states): 62 s on 16 vCPUs (Intel Xeon)."]}}